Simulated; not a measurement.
{"formula": "Ta3Si", "space_group": "Pnma", "property": "Bader charges", "method": {"name": "r²SCAN, with Bader's analysis of the density", "program": "our DFT code", "known_error": "In our tests on over 100 crystals, our DFT code's and VASP's mean charges of an element differed by 0.01 e in the median, and by about 0.3 e at most, in perchlorates, where our DFT code's match a calculation with all the electrons."}, "notes": ["Sites are numbered by element in the order of the structure's list, and are given only where an element's atoms differ by 0.05 e or more.", "A Bader charge is not an oxidation state: in a salt it's usually smaller, and in an alloy it also counts how the atoms share the space.", "Our own script averages the atoms' charges, and gives any maximum of the density on a bond between two like atoms of a non-metal or metalloid to those atoms.", "Electrons between the atoms, as in an electride, count as an atom's unless the density has a maximum there.", "The values leave out spin–orbit coupling."], "structure": {"cell": {"a": 6.116, "b": 8.252, "c": 5.341}, "sites": [["Ta", "4c", 0.0205, 0.25, 0.1259], ["Ta", "8d", 0.2113, 0.0371, 0.6255], ["Si", "4c", 0.4025, 0.25, 0.9034]], "relaxed_in": "r²SCAN", "starting_structure": "a calculated one from the Alexandria database"}, "values": {"mean_charges_e": {"Ta": 0.5, "Si": -1.51}, "charges_of_unlike_sites_e": {"Ta1": 0.59, "Ta2": 0.46}, "mean_basin_volumes_Å3": {"Ta": 16.6, "Si": 17.5}}, "ground_state": {"method": "r²SCAN", "program": "our DFT code", "energy_above_hull_meV_per_atom": 96, "magnetic_order": "none"}, "notes_on_the_results": {"notes": ["The remaining notes are on the crystal's structure and ground state.", "The crystal lies 96 meV per atom above another structure of this formula, one from the Materials Project in space group P4_2/n."]}, "run_times": {"this_property": ["Our DFT code, r²SCAN single point with Bader charges (16 atoms, 336 k-points): 31 s on 16 vCPUs (AMD EPYC)."]}}